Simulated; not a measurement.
{"formula": "MnZn6Al", "space_group": "P4/mmm", "property": "plasma frequency and Fermi velocity", "method": {"name": "r²SCAN", "program": "The DFT code and BoltzTraP2 26.3.1", "known_error": "In our tests on 28 metals, its plasma frequencies missed the measured ones by 13% in the median and were mostly too high, most of all in the magnets Fe and FeSn, at 1.7 and 2.6 times the measured."}, "notes": ["BoltzTraP2 interpolated the bands from 2817 irreducible k-points. The sums over the Fermi surface are at 300 K, without spin–orbit coupling, averaged over magnetic domains. The plasma frequency is Drude's, unscreened. All electrons are taken to have one mean free path λ, which isn't calculated. Correlations that make electrons heavier are left out.", "These are the figures of the magnetic order that is given, and can change much with that order.", "The remaining notes are on the crystal's structure and ground state.", "r²SCAN can give a metal moments that are too large, or that the real one lacks, and can choose the wrong order."], "caution": "The crystal's structure or ground state is in some doubt; see the notes after the results.", "structure": {"cell": {"a": 5.459, "c": 3.863}, "sites": [["Mn", "1a", 0, 0, 0], ["Zn", "2f", 0, 0.5, 0], ["Zn", "4k", 0.2462, 0.2462, 0.5], ["Al", "1c", 0.5, 0.5, 0]], "relaxed_in": "r²SCAN", "starting_structure": "a calculated one from the Alexandria database"}, "values": {"plasma_frequency_eV": 4.79, "rms_fermi_velocity_1e5_m_per_s": 6.24, "resistivity_times_mean_free_path_1e-16_ohm_m2": 14.7, "lowest_plasma_frequency_eV": 4.01, "highest_plasma_frequency_eV": 5.14, "resistivity_times_mean_free_path_along_best_axis_1e-16_ohm_m2": 13.2, "resistivity_times_mean_free_path_along_worst_axis_1e-16_ohm_m2": 19.2}, "ground_state": {"method": "r²SCAN", "program": "dft", "energy_above_hull_meV_per_atom": 72, "magnetic_order": "antiferromagnetic"}, "notes_on_the_results": {"notes": ["The plasma frequency is 5.14 eV in the ab plane and 4.01 along c, with a root mean square of 4.79. On their own k-mesh, these sums have 0.32 states per eV and atom at the Fermi level.", "The resistivity times λ is 13.2 × 10⁻¹⁶ Ω m² in the ab plane and 19.2 along c, with a harmonic mean of 14.7.", "The remaining notes are on the crystal's structure and ground state.", "In its magnetic order, a distortion strains the crystal by up to 1.3%, which is averaged out in the structure that is given."]}, "run_times": {"this_property": ["r²SCAN single point with band energies, 13 runs (16 atoms, 420 k-points, spin-polarised): from 24 s (bands at 64 k-points) to 2.2 min (bands at 704 k-points) on 16 vCPUs, summing to 17 min.", "BoltzTraP2, band interpolation and Boltzmann transport, 5 runs (16 atoms, 14 bands): from 9 s (64 irreducible k-points) to 64 s (2,817 irreducible k-points) on 4 vCPUs (Intel Xeon), summing to 1.9 min.", "Together these used 4.6 vCPU-hours."]}}